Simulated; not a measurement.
{"material": "amorphous Al₆₀Hf₂₀Si₂₀ oxide", "family": "amorphous high-κ oxides", "design": {"base": "Al", "second": "Si", "second_percent": 20, "third": "Hf", "third_percent": 20, "fourth": null, "fourth_percent": 0, "nitrogen": 0}, "nominal_atomic_percent": {"Al": 22.22, "Hf": 7.41, "O": 62.96, "Si": 7.41}, "method": "One cell of this glass, which learned potentials quenched from the melt and DFT then relaxed. One cell's values scatter about the glass's. Springs kept the hot anions from pairing. So fast a quench leaves more disorder than a real glass has, and the composition may really crystallise or unmix. VASP then calculated the cells in r²SCAN+rVV10 at one k-point, without spin. A cell counts as relaxed if no force is over 0.15 eV/Å. A learned potential proposes how the ions follow a strain or a field, and directions in which it slides are pinned. That can leave one cell's modulus a fifth too high. The moduli are Voigt's averages, an upper bound. Neighbours are counted within 1.32 times the cation's usual distance to its three nearest anions, and their means are over the cations. The mean bond length averages each kind of bond's median. The formation energy is from the elements' crystals and molecules, whose runs had their own cutoff and k-meshes, with no correction. The electrons' responses are plain r²SCAN's. The spectrum is of independent electrons on a finer mesh, with the empty bands raised by HSE06's shift. Tauc's line is fitted where α is 30,000 to 200,000 per cm, and no gap is given where it ends well below the cells' lowest transitions. The index is at 633 nm, from ε∞ in a finite field, with that spectrum's dispersion.", "check_against_measurements": {"summary": "Against measurements on dense films and bulk glasses of oxides and oxynitrides, this method's mean error, and its root-mean-square error in a change, were: density 1% low and 5% (45 cases); Young's modulus 18% low and 21% (29 cases); index 1% high and 3% (34 cases); dielectric constant κ 3% low and 37% (76 cases); Tauc gap 13% low and 23% (31 cases, and 1 with no value). Over amorphous materials of all sorts, they were 1% high and 2% for 50 bond lengths, and 1% high and 13% for 53 coordination numbers. No formation energy or thermal conductivity was compared.", "properties": {"density": {"bar": "met", "least_change_taken_as_resolved": "12%"}, "Young's modulus": {"bar": "missed, with an error in a change of 21% (23% among films), against a bar of 11% and 64% for predicting no change", "least_change_taken_as_resolved": "26%"}, "refractive index": {"bar": "missed, with an error in a change of 4.1% among films, against a bar of 3.5% and 19% for predicting no change", "least_change_taken_as_resolved": "7%"}, "dielectric constant κ": {"bar": "missed, with an error in a change of 37% (45% among films), against a bar of 15% and 90% for predicting no change", "least_change_taken_as_resolved": "57%"}, "Tauc gap": {"bar": "missed, with an error in a change of 23%, against a bar of 9% and 39% for predicting no change", "least_change_taken_as_resolved": "26%"}, "mean bond length": {"bar": "missed, with an error in a change of 2.7% among films, against a bar of 2% and 22% for predicting no change", "least_change_taken_as_resolved": "4%"}, "mean coordination number": {"bar": "missed, with an error in a change of 13% (15% among films), against a bar of 10% and 69% for predicting no change", "least_change_taken_as_resolved": "17%"}}}, "atoms_in_the_cell": {"Al": 22, "Hf": 7, "O": 63, "Si": 8}, "density_g_per_cm3": 4.197, "youngs_modulus_gpa": 117.475, "mean_coordination": 4.757, "mean_bond_length_angstrom": 1.852, "formation_energy_ev_per_atom": -3.244, "static_dielectric_constant": 9.274, "refractive_index": 1.697, "tauc_gap_ev": 5.889, "bulk_modulus_gpa": 87.834, "shear_modulus_gpa": 45.993, "electronic_dielectric_constant": 2.831, "hse06_gap_between_levels_at_gamma_ev": 5.289, "failures": [], "structure_from_the_learned_potential": {"cubic_cell_side_angstrom": 10.681, "positions_angstrom": {"Al": [[3.843, 4.868, 3.796], [2.26, 2.084, 10.394], [2.209, 4.442, 5.993], [0.834, 3.89, 3.426], [1.319, 6.578, 2.883], [4.51, 6.111, 9.59], [6.206, 2.353, 5.841], [7.579, 8.953, 1.741], [0.274, 9.217, 3.839], [5.221, 5.277, 6.738], [5.336, 6.39, 1.671], [7.485, 6.366, 10.21], [10.315, 9.389, 6.355], [2.835, 4.253, 8.894], [7.14, 0.173, 7.24], [7.977, 4.441, 7.535], [2.853, 9.956, 5.191], [2.768, 8.737, 9.023], [1.495, 5.091, 0.332], [3.89, 7.608, 4.44], [8.131, 0.045, 4.184], [7.035, 7.438, 3.844]], "Hf": [[0.143, 6.373, 8.07], [3.099, 9.104, 1.66], [8.405, 9.485, 9.72], [0.325, 8.181, 10.579], [9.616, 6.074, 4.926], [7.648, 7.666, 7.399], [3.988, 1.098, 8.085]], "O": [[10.204, 1.856, 8.942], [8.125, 1.047, 2.788], [2.637, 3.52, 4.083], [4.452, 4.927, 8.259], [10.412, 10.089, 9.755], [4.868, 4.934, 2.462], [5.687, 6.993, 6.983], [2.168, 9.258, 10.536], [4.88, 2.526, 4.749], [3.892, 5.135, 5.614], [1.237, 9.314, 5.305], [5.822, 1.498, 7.339], [7.853, 0.65, 8.897], [2.255, 1.424, 1.301], [7.008, 10.111, 0.533], [9.894, 4.711, 3.135], [8.026, 3.218, 8.692], [7.574, 5.839, 8.482], [0.371, 10.669, 7.248], [8.571, 9.546, 7.338], [6.162, 1.79, 1.098], [3.648, 0.626, 5.994], [1.316, 7.727, 1.595], [7.422, 0.961, 5.572], [1.719, 5.031, 7.645], [9.426, 5.116, 6.787], [4.595, 10.36, 1.481], [1.42, 3.586, 10.146], [3.764, 8.4, 6.011], [1.319, 7.923, 8.568], [3.577, 2.682, 9.317], [2.791, 6.416, 3.79], [10.262, 7.533, 6.474], [8.657, 1.998, 0.361], [7.937, 7.304, 5.45], [0.418, 2.244, 3.05], [7.99, 5.933, 3.52], [5.012, 0.463, 9.703], [1.921, 0.86, 9.139], [0.787, 4.928, 4.981], [6.752, 7.448, 1.932], [3.008, 5.513, 10.218], [8.505, 5.649, 0.813], [7.062, 8.037, 9.509], [10.661, 7.429, 3.738], [3.334, 9.101, 3.69], [3.668, 9.751, 7.953], [0.969, 10.241, 2.575], [2.529, 0.996, 3.995], [2.723, 2.785, 6.459], [9.615, 9.963, 4.745], [5.838, 5.908, 10.667], [4.056, 7.514, 1.299], [7.449, 9.221, 3.488], [5.42, 6.995, 4.139], [1.433, 4.989, 2.077], [6.135, 9.325, 7.254], [6.611, 4.088, 6.385], [7.69, 3.586, 2.251], [4.177, 7.661, 8.792], [9.143, 8.731, 0.867], [0.355, 6.14, 10.183], [9.43, 7.667, 9.045]], "Si": [[0.394, 0.512, 8.724], [3.324, 2.075, 5.051], [7.66, 2.088, 1.662], [8.505, 4.972, 2.277], [8.672, 1.999, 9.432], [1.491, 1.122, 2.688], [4.733, 8.434, 7.354], [5.621, 0.384, 0.491]]}}, "structure_relaxed_by_dft": {"cubic_cell_side_angstrom": 10.677, "positions_angstrom": {"Al": [[3.844, 4.851, 3.797], [2.274, 2.084, 10.391], [2.204, 4.429, 6.004], [0.83, 3.881, 3.431], [1.32, 6.568, 2.887], [4.505, 6.129, 9.601], [6.214, 2.357, 5.832], [7.578, 8.95, 1.74], [0.27, 9.206, 3.833], [5.21, 5.283, 6.736], [5.345, 6.377, 1.664], [7.492, 6.363, 10.201], [10.313, 9.379, 6.352], [2.833, 4.261, 8.9], [7.136, 0.18, 7.238], [7.97, 4.442, 7.528], [2.849, 9.949, 5.177], [2.759, 8.751, 9.018], [1.488, 5.09, 0.337], [3.888, 7.598, 4.445], [8.128, 0.046, 4.181], [7.035, 7.435, 3.843]], "Hf": [[0.133, 6.369, 8.08], [3.105, 9.091, 1.651], [8.398, 9.485, 9.71], [0.321, 8.181, 10.58], [9.613, 6.065, 4.926], [7.633, 7.671, 7.388], [3.977, 1.113, 8.068]], "O": [[10.197, 1.86, 8.933], [8.119, 1.042, 2.78], [2.636, 3.504, 4.086], [4.443, 4.949, 8.263], [10.407, 10.087, 9.746], [4.865, 4.929, 2.457], [5.676, 6.997, 6.987], [2.16, 9.267, 10.536], [4.887, 2.524, 4.737], [3.884, 5.121, 5.614], [1.234, 9.303, 5.296], [5.822, 1.503, 7.328], [7.848, 0.658, 8.89], [2.255, 1.427, 1.303], [6.999, 10.103, 0.53], [9.887, 4.699, 3.149], [8.02, 3.232, 8.695], [7.589, 5.846, 8.47], [0.368, 10.665, 7.241], [8.566, 9.542, 7.347], [6.157, 1.794, 1.088], [3.66, 0.616, 5.979], [1.322, 7.712, 1.596], [7.427, 0.964, 5.57], [1.712, 5.019, 7.65], [9.421, 5.102, 6.776], [4.581, 10.37, 1.483], [1.43, 3.585, 10.148], [3.76, 8.405, 6.005], [1.322, 7.913, 8.568], [3.584, 2.691, 9.308], [2.797, 6.404, 3.785], [10.261, 7.53, 6.484], [8.659, 2.001, 0.363], [7.942, 7.313, 5.442], [0.412, 2.233, 3.064], [7.99, 5.932, 3.524], [5.005, 0.465, 9.689], [1.924, 0.865, 9.133], [0.792, 4.918, 4.984], [6.753, 7.441, 1.935], [3.002, 5.521, 10.225], [8.511, 5.644, 0.813], [7.058, 8.03, 9.509], [10.662, 7.418, 3.741], [3.332, 9.083, 3.68], [3.661, 9.761, 7.945], [0.965, 10.227, 2.569], [2.528, 0.978, 3.995], [2.735, 2.768, 6.462], [9.607, 9.949, 4.743], [5.847, 5.895, 10.658], [4.079, 7.511, 1.263], [7.442, 9.218, 3.49], [5.422, 6.993, 4.155], [1.427, 4.98, 2.081], [6.136, 9.327, 7.251], [6.597, 4.095, 6.388], [7.681, 3.586, 2.259], [4.172, 7.676, 8.798], [9.14, 8.734, 0.865], [0.35, 6.134, 10.182], [9.43, 7.666, 9.052]], "Si": [[0.394, 0.515, 8.719], [3.331, 2.066, 5.038], [7.652, 2.09, 1.66], [8.504, 4.968, 2.281], [8.664, 2.005, 9.428], [1.486, 1.114, 2.685], [4.724, 8.444, 7.354], [5.616, 0.384, 0.484]]}}, "run_times": ["melt and quench on the learned potential PET-MAD-S 1.6 (with VASP's single points, to correct its pressure), 6 runs (97 to 100 atoms): 2,872 to 7,559 s each on 4 vCPUs (AMD EPYC, Intel Xeon).", "r²SCAN+rVV10 relaxation in VASP, 6 runs (97 to 100 atoms): 228 to 425 s each on 16 vCPUs (AMD EPYC, Intel Xeon).", "r²SCAN response to a field in VASP, 4 runs (97 to 100 atoms): 950 to 1,781 s each on 16 vCPUs (AMD EPYC).", "r²SCAN+rVV10 force constants in VASP, 4 runs (97 to 100 atoms): 400 to 980 s each on 16 vCPUs (AMD EPYC).", "r²SCAN+rVV10 elastic constants in VASP, 6 runs (97 to 100 atoms): 679 to 966 s each on 16 vCPUs (AMD EPYC, Intel Xeon).", "HSE06 levels in VASP, 4 runs (97 to 100 atoms): 111 to 189 s each on 16 vCPUs (AMD EPYC, Intel Xeon).", "r²SCAN optical spectrum in VASP, 4 runs (97 to 100 atoms): 447 to 600 s each on 16 vCPUs (AMD EPYC, Intel Xeon)."]}